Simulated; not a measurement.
{"formula": "SiF4", "space_group": "I-43m", "property": "orbital make-up of the electronic states", "method": {"name": "r²SCAN+rVV10, with Löwdin's projections of the states", "program": "our DFT code", "known_error": "In our tests on 61 crystals, our DFT code and VASP agreed within 0.05 eV on a centre and 1 point on a share nine times in ten, but another choice of orbitals often changes a share by 10 to 60% of itself, and typically moves a centre by 0.1 eV, or by 0.3 for an early metal's d and 0.7 for a metal's p."}, "notes": ["Our DFT code projects the states on free atoms' orbitals, made orthogonal by Löwdin's method, and our own script averages over energy, so counts and shares are approximate.", "A shell's centre is the mean energy of the middle 80% of its filled states, over all its element's atoms, and its marks are the means around their 10% and 90% points. Its count includes its share of the bonds, so a formally empty shell has one too.", "What a shell has below the lowest energy that is counted, as in the 2s bands of N, O and F, is left out, so its count can be short.", "Energies are from the valence-band top, and states are counted down to −12 eV. A shell may have gaps between its marks, so its centre is a mean and needn't be a level. Weight in a distant band can pull a mark far out, and the centre too.", "The shares of the highest filled and the lowest empty state are means over any states that are degenerate with them. Those within 0.3 eV can differ, since a flatter band nearby can outweigh that state.", "The remaining notes are on the crystal's structure and ground state.", "In a crystal of molecules, the gap in r²SCAN+rVV10 was typically 35 to 45% narrower than by G₀W₀ in our tests."], "caution": "Some of these results are doubtful; see the notes after them.", "values": {"filled_shells": {"Si 3p": {"electrons_per_atom": 0.7, "centre_eV": -2.9, "lower_mark_eV": -3.6, "upper_mark_eV": -1.3}, "F 2p": {"electrons_per_atom": 5.6, "centre_eV": -1.63, "lower_mark_eV": -3.9, "upper_mark_eV": -0.3}}, "shares_within_0.3_eV_of_the_valence_band_top_percent": {"F 2p": 100}, "shares_within_0.3_eV_of_the_conduction_band_bottom_percent": {"F 2p": 9, "Si 3p": 5, "the rest": 86}, "shares_of_the_highest_filled_state_percent": {"F 2p": 100}, "shares_of_the_lowest_empty_state_percent": {"F 2p": 9, "the rest": 91}}, "structure": {"cell": {"a": 5.242}, "sites": [["Si", "2a", 0, 0, 0], ["F", "8c", 0.172, 0.172, 0.172]], "relaxed_in": "r²SCAN+rVV10", "starting_structure": "a measured one from the Crystallography Open Database"}, "ground_state": {"method": "r²SCAN+rVV10", "program": "our DFT code", "energy_above_hull_meV_per_atom": 0, "magnetic_order": "none"}, "notes_on_the_results": {"notes": ["The rest of the states lies in shells that aren't named, such as most elements' outer s, or in no orbital, as between the atoms. At the conduction-band bottom it is so large that the named shells are a poor description.", "The remaining notes are on the crystal's structure and ground state.", "Its volume ends 9% smaller than in the measured structure from which it began. The calculation leaves out thermal and zero-point expansion.", "Learned potentials relaxed some other structures of this formula and put them higher, and DFT didn't calculate them, so one may still be lower."]}, "run_times": {"this_property": ["Our DFT code, r²SCAN+rVV10 single point with density of states (5 atoms, 7×7×7 k-mesh, 15×15×15 k-mesh for the density of states): 14 s on 4 vCPUs (Intel Xeon)."]}}